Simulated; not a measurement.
{"fragment": "Ru(cyclo[CH2CHCHCHCHCH])(cymene)", "formula": "RuC16H21", "abbreviations": {"cymene": "p-cymene, C10H14"}, "face": "Ru(0001)", "about": "Part of a network of reactions for the thermal atomic layer deposition of Ru on itself. The slab was cut from the crystal at rev-vdW-DF2's lattice (a = 2.711, c = 4.276 Å), and is 6.4 Å thick, with its lowest 50% of atoms held. In rev-vdW-DF2's tests of this slab with Cl, CO and an adatom, a finer k-mesh than the energies' moved an energy of adsorption by up to 0.01 eV (0.5%), a wider cell (where the site was the same) by 0.01 eV (0.6%), and more held layers by 0.07 eV (3.3%), where the percentages are of those energies' mean size.", "method": "Plane-wave PAW DFT. rev-vdW-DF2 made the structures and vibrations, from starts that learned potentials proposed, and r²SCAN+rVV10, optB88-vdW and RPBE are single points on those structures. optB88-vdW is close kin to rev-vdW-DF2, so their agreement shows little, and RPBE has no dispersion, so it binds large fragments too weakly. A star marks what is adsorbed. Each fragment is alone in its cell on a clean face, where a film that grows is crowded and rough. Energies are electronic, with no zero-point energy unless they say so. The slab is Ru100, with its lowest 50 atoms held, in a cell of 1.59 nm² by 25 Å, with a dipole correction. Its k-mesh is 2×2 shifted for structures and 3×3 shifted for energies, which are extrapolated from a Gaussian smearing of 0.2 eV. Each energy had a search for lower electronic states. rev-vdW-DF2's also tested for a magnet, and the other methods have spin only where it found one. Free molecules and solids were relaxed in rev-vdW-DF2 too, in cells and meshes of their own, and each method has one cutoff for them and the slab. Atoms count as bonded within 1.22 times the sum of their covalent radii plus 0.1 Å, and hollows of different stacking aren't told apart. Wavenumbers are with the slab held still, so by the reduced mass the stretch of a bond to one of its atoms is too low, by up to about half where that atom is much the lighter.", "search": "The learned potential PET-MAD relaxed 64 starts, which were made by docking it at random sites. It then tried 32 changes to the lowest. Another learned potential relaxed 96 more starts. DFT relaxed 5 of the proposed structures. Its state came from none of those searches' starts, but from a second search or a saddle's descent.", "known_errors": ["Against 9 binding energies of H, O and small molecules on Ru, Rh and Ir, derived from measurements, the mean absolute error was 0.33 eV (29% of the mean size) in rev-vdW-DF2, 0.49 (43%) in r²SCAN+rVV10, 0.33 (29%) in optB88-vdW and 0.29 (25%) in RPBE. In rev-vdW-DF2, all of them were too strong. RPBE's error is mostly that of NH₃ and two alkanes, which it binds too weakly or not at all. In rev-vdW-DF2, 7 differences between them of over 0.2 eV (0.61 on average) were 25% off, and 100% had the right sign. So rev-vdW-DF2 missed our pass mark (0.2 eV and 25%, with differences under 50% off and 85% right in sign). Trends between faces are barely tested. No measured case had a halogen, a precursor or a large ligand, or was on Mo or a compound.", "In all 26 whole reactions that were checked against tabulated enthalpies (of metal halides, carbonyls and RuO₄), all four methods put the way from the gaseous precursor to the film too far uphill, by a mean 1.6 to 1.9 eV a molecule (47% to 57% of the mean size). Their spread doesn't show this error, and how it's shared among the steps is unknown.", "A random 75 early fragments were searched again, about three times as hard and from another seed. In rev-vdW-DF2 that found a state over 0.1 eV lower (3% of a mean formation energy) in 6 of them, by at most 0.8 eV. The larger ones among them had had about 50 to 65 starts on PET-MAD, where later ones have 112."], "first_starts_that_became_something_else_on_PET-MAD": {"Ru([CH][CH]1[C]([CH3])[C]2([CH]([CH3])[CH3])[CH][CH]12)(cyclo[CH2CHCHCHCHCH])*": 1, "RuH(cyclo[C(CH(CH3)2)CHCC(CH3)CHCH])(cyclo[CH2CHCHCHCHCH])*": 1, "RuH(cyclo[CCH2CHCHCHCH])(cymene)*": 1, "Ru(cyclo[CCHCHCH2CHCH])(cymene)* + H*": 1}, "formation_energy_eV": {"reaction": "Ru(solid) + 16 CH4(g) → Ru(cyclo[CH2CHCHCHCHCH])(cymene)* + 21.5 H2(g)", "rev-vdW-DF2": 12.11, "r²SCAN+rVV10": 13.4, "optB88-vdW": 12.34, "RPBE": 18.64, "range": "6.53 eV, 46% of their mean size (1.29 eV without RPBE)", "signs": "agree"}, "in_rev-vdW-DF2": {"bonded": "Ru to 4 Ru; C to 1 Ru (×9); C to 2 Ru", "bonds_to_the_slab_Å": {"Ru1–Ru(s)": [2.37, 2.4, 2.77, 2.91], "C7–Ru(s)": [2.19], "C9–Ru(s)": [2.45], "C11–Ru(s)": [2.14], "C22–Ru(s)": [2.47, 2.52], "C24–Ru(s)": [2.13], "C26–Ru(s)": [2.17], "C28–Ru(s)": [2.37], "C30–Ru(s)": [2.15], "C35–Ru(s)": [2.19], "C37–Ru(s)": [2.31]}, "own_bonds_Å": {"C2–C6": 1.51, "C6–C7": 1.44, "C7–C9": 1.45, "C9–C11": 1.44, "C11–C12": 1.53, "C12–C14": 1.52, "C12–C18": 1.54, "C11–C22": 1.46, "Ru1–C24": 2.45, "C6–C24": 1.45, "C22–C24": 1.47, "Ru1–H25": 1.92, "C24–H25": 1.17, "C26–C28": 1.45, "Ru1–C30": 2.26, "C28–C30": 1.46, "Ru1–H31": 1.83, "C30–H31": 1.2, "C30–C32": 1.53, "C32–C35": 1.52, "C26–C37": 1.46, "C35–C37": 1.43}, "bader_charge_e": -0.9, "bader_charges_e": {"Ru1": 0.15, "C2": 0.0, "C6": -0.06, "C7": -0.11, "C9": -0.12, "C11": -0.09, "C12": 0.08, "C14": 0.01, "C18": 0.02, "C22": -0.15, "C24": -0.18, "C26": -0.11, "C28": -0.12, "C30": -0.21, "C32": 0.06, "C35": -0.11, "C37": -0.12}, "work_function_eV": {"clean": 5.29, "with_it": 3.87}, "d_band_centre_of_the_bonded_atoms_when_clean_eV": -1.46, "largest_move_of_a_slab_atom_Å": 0.23, "wavenumbers_cm-1": "50 71 83 88 90 106 122 136 142 157 168 179 188 193 205 237 240 274 281 284 306 313 330 351 368 399 429 453 477 497 525 539 548 568 572 642 681 730 730 754 772 813 818 836 851 859 859 862 891 907 913 919 932 934 967 971 979 982 1000 1062 1062 1085 1092 1100 1114 1145 1148 1166 1207 1211 1227 1256 1259 1275 1280 1310 1321 1337 1342 1343 1349 1362 1382 1385 1389 1397 1415 1419 1420 1431 1434 1445 1446 1977 2225 2782 2787 2809 2829 2882 2884 2932 2949 2959 2964 2967 2989 2996 2999 3006 3010 3016 3034 3074", "poses_and_their_eV_above_it_on_the_structures_mesh": [["Ru to 4 Ru; C to 1 Ru (×9); C to 2 Ru", 0.0], ["Ru to 4 Ru; C to 1 Ru (×3); C to 2 Ru (×2); H to 1 Ru (×3)", 0.54], ["Ru to 4 Ru; C to 1 Ru (×3); C to 2 Ru (×2); H to 1 Ru (×3)", 0.77], ["Ru to 4 Ru; C to 1 Ru (×5); C to 2 Ru (×2)", 0.84], ["Ru to 3 Ru; C to 1 Ru (×5); C to 2 Ru; H to 1 Ru", 0.9]], "structure_Å": "Ru1 0.00 0.00 1.80; C2 3.38 -0.79 3.02; H3 2.49 -1.41 2.80; H4 3.39 -0.60 4.11; H5 4.28 -1.37 2.78; C6 3.34 0.54 2.32; C7 4.57 1.27 2.21; H8 5.47 0.81 2.64; C9 4.55 2.72 2.12; H10 5.49 3.23 2.40; C11 3.32 3.47 2.23; C12 3.22 4.72 3.10; H13 2.48 5.40 2.61; C14 4.54 5.46 3.27; H15 5.29 4.85 3.79; H16 4.39 6.38 3.86; H17 4.99 5.77 2.30; C18 2.66 4.34 4.48; H19 3.34 3.63 4.99; H20 1.67 3.87 4.41; H21 2.56 5.23 5.12; C22 2.10 2.69 2.01; H23 1.16 3.21 2.27; C24 2.08 1.24 2.22; H25 1.27 0.86 2.97; C26 -3.43 -3.07 2.15; H27 -3.52 -4.04 2.64; C28 -2.14 -2.43 2.11; H29 -1.26 -3.06 2.34; C30 -1.97 -0.99 2.27; H31 -1.08 -0.80 3.05; C32 -3.19 -0.21 2.77; H33 -3.10 0.86 2.47; H34 -3.20 -0.20 3.88; C35 -4.49 -0.79 2.27; H36 -5.38 -0.25 2.62; C37 -4.61 -2.21 2.14; H38 -5.57 -2.69 2.38; Ru(s) 0.91 -1.32 0.02; Ru(s) -0.68 1.39 0.01; Ru(s) 2.07 1.14 0.09; Ru(s) -1.89 -1.15 0.13; Ru(s) 4.83 1.15 0.04; Ru(s) 3.47 3.57 0.09; Ru(s) -3.30 -3.50 0.03; Ru(s) -4.68 -1.12 0.11"}, "notes_on_the_results": {"doubts": ["It has a ring that lies on the slab, and holds its Ru by only one carbon, so it's well on the way to splitting."]}, "run_times": ["a search for a fragment's poses with the learned potential PET-MAD (138 atoms): 679 s on 16 vCPUs (AMD EPYC).", "relaxations with a learned potential, and not DFT (138 atoms): 27 s on one shared H100.", "rev-vdW-DF2 relaxation of a slab, 6 runs (100 to 138 atoms): 82 to 620 s each on 16 vCPUs (AMD EPYC, Intel Xeon).", "rev-vdW-DF2 single point on a slab, with a search for lower electronic states, 2 runs (100 atoms): 47 to 779 s each on 16 vCPUs (AMD EPYC).", "r²SCAN+rVV10 single point on a slab, with a search for lower electronic states, 2 runs (100 to 138 atoms): 266 to 435 s each on 16 vCPUs (AMD EPYC).", "optB88-vdW single point on a slab, with a search for lower electronic states, 2 runs (100 to 138 atoms): 78 to 93 s each on 16 vCPUs (AMD EPYC).", "RPBE single point on a slab, with a search for lower electronic states, 2 runs (100 to 138 atoms): 54 to 111 s each on 16 vCPUs (AMD EPYC).", "a run of the DFT code that needed more memory (138 atoms): 999 s on 16 vCPUs (AMD EPYC).", "rev-vdW-DF2 single point on a slab, with a search for lower electronic states (138 atoms): 587 s on 32 vCPUs (Intel Xeon).", "rev-vdW-DF2 force constants of an adsorbate by finite differences in the DFT code, 7 runs (138 atoms): 1,278 to 3,080 s each on 16 vCPUs (AMD EPYC, Intel Xeon)."]}